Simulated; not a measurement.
{"formula": "Nb4InC2Sb", "space_group": "P-6m2", "property": "electric field gradients and quadrupole couplings", "method": {"name": "r²SCAN", "program": "dft", "known_error": "In our tests on 74 crystals, 83 quadrupole couplings of various elements lay typically 10% from the measured ones, and within 25% four times in five, though small ones can be far off."}, "notes": ["The gradients are for atoms at rest. Vzz is the tensor's principal value of largest size. A coupling is the size of eQVzz/h, for the isotope's tabulated quadrupole moment Q (Stone, IAEA, INDC(NDS)-0833, 2021). A site's number counts its element's sites in the structure's order.", "Spin–orbit coupling is left out, which can move the gradients at and beside In and Sb. In our tests it moved some heavy elements' by next to nothing, and Bi's in Bi₂Se₃ by over half.", "At Nb1, Nb2, In and C, a coarser mesh of k-points may change the gradient by up to a quarter, or by 0.04 × 10²¹ V/m² where it is small."], "structure": {"cell": {"a": 3.274, "c": 13.698}, "sites": [["Nb", "2g", 0, 0, 0.3403], ["Nb", "2h", "1/3", "2/3", 0.1733], ["In", "1a", 0, 0, 0], ["C", "2i", "2/3", "1/3", 0.2557], ["Sb", "1d", "1/3", "2/3", 0.5]], "relaxed_in": "r²SCAN", "starting_structure": "a calculated one from the Open Quantum Materials Database"}, "values": {"sites": {"Nb1": {"Vzz_1e21_V_per_m2": 1.95, "asymmetry": 0.0, "isotope": "93Nb", "quadrupole_coupling_size_MHz": 15.1, "highest_NQR_line_MHz": 2.52}, "Nb2": {"Vzz_1e21_V_per_m2": 1.97, "asymmetry": 0.0, "isotope": "93Nb", "quadrupole_coupling_size_MHz": 15.2, "highest_NQR_line_MHz": 2.54}, "In": {"Vzz_1e21_V_per_m2": -21.7, "asymmetry": 0.0, "isotope": "115In", "quadrupole_coupling_size_MHz": 404, "highest_NQR_line_MHz": 67.4}, "C": {"Vzz_1e21_V_per_m2": 0.11, "asymmetry": 0.0}, "Sb": {"Vzz_1e21_V_per_m2": -16.0, "asymmetry": 0.0, "Vzz_axis": "along c", "isotope": "121Sb", "quadrupole_coupling_size_MHz": 210, "highest_NQR_line_MHz": 63.1}}}, "ground_state": {"method": "r²SCAN", "program": "dft", "energy_above_hull_meV_per_atom": 48, "magnetic_order": "none"}, "notes_on_the_results": {"notes": ["By Löwdin's projections, Sb's p orbital along the axis of Vzz holds 1.27 electrons, and the two across it 1.09 each on average. These counts move charge from anions to cations, so they compare only between sites with like neighbours, and to about 0.03 electron. In our tests an imbalance of under 0.2 electron followed the gradient poorly."]}, "run_times": {"this_property": ["r²SCAN single point with electric field gradients (8 atoms, 3,750 k-points): 16 s on 16 vCPUs (AMD EPYC).", "r²SCAN single point with electric field gradients (8 atoms, 1,805 k-points): 25 s on 4 vCPUs (AMD EPYC).", "r²SCAN single point (8 atoms, 900 k-points): 17 s on 4 vCPUs (AMD EPYC).", "Together these used 7.1 vCPU-minutes."]}}